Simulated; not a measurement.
{"formula": "Ba2Bi2O2S3", "space_group": "C2/m", "property": "electronic permittivity and Born charges", "method": {"name": "HSE06 perturbation theory, with the ions held, on the structure from r²SCAN+rVV10", "program": "dft", "known_error": "In our tests of HSE06 on 19 crystals without moments, the electronic permittivity was typically 2% from the measured one, and at worst 35% too low."}, "notes": ["The indices and the reflectance, at normal incidence, hold well below the gap and above the vibrations, and the polarisability is by Clausius and Mossotti's relation. A single permittivity is a mean over directions, and the single index and the reflectance follow from the mean electronic permittivity. The principal indices are listed lowest first, and the birefringence is their spread.", "Tensors have x along a and y in the plane of a and b, and a Born tensor is that of the atom at its site's listed position, with a row for each direction of the field. An element's sites are numbered in the structure's order.", "The structure's stability wasn't tested in HSE06.", "The values leave out spin–orbit coupling.", "The remaining notes are on the crystal's structure and ground state.", "Without spin–orbit coupling, the gap in r²SCAN+rVV10 of a compound of Pb, Bi or Po can be far wider than the real one, as it is in PbTe and Bi₂Te₃.", "With spin–orbit coupling a gap in r²SCAN+rVV10 is usually too narrow, so it needn't be nearer the real one than the gap without."], "values": {"electronic_permittivity": 6.71, "refractive_index": 2.59, "principal_refractive_indices": [2.14, 2.636, 2.934], "birefringence": 0.794, "reflectance_below_the_gap": 0.196, "electronic_polarisability_Å3_per_formula_unit": 34.4, "electronic_permittivity_tensor": [[6.21, 0, 1.1], [0, 8.61, 0], [1.1, 0, 5.31]], "born_charges_e": [{"site": "Ba", "mean": 2.96, "tensor": [[2.86, 0, 0.46], [0, 2.8, 0], [0.04, 0, 3.24]]}, {"site": "Bi", "mean": 4.49, "tensor": [[3.9, 0, 0.43], [0, 6.45, 0], [0.58, 0, 3.1]]}, {"site": "O", "mean": -2.59, "tensor": [[-2.49, 0, 0.52], [0, -2.29, 0], [0.71, 0, -2.98]]}, {"site": "S1", "mean": -3.39, "tensor": [[-3.16, 0, -0.87], [0, -4.86, 0], [-1.42, 0, -2.17]]}, {"site": "S2", "mean": -3.16, "tensor": [[-2.69, 0, -0.97], [0, -4.53, 0], [-0.62, 0, -2.27]]}]}, "structure": {"cell": {"a": 13.59, "b": 4.06, "c": 9.697, "beta": 124.8}, "sites": [["Ba", "4i", 0.0911, 0, 0.3905], ["Bi", "4i", 0.3139, 0, 0.8697], ["O", "4i", 0.3147, 0, 0.6573], ["S", "2a", 0, 0, 0], ["S", "4i", 0.3581, 0, 0.2723]], "relaxed_in": "r²SCAN+rVV10", "starting_structure": "a calculated one, made by putting other elements into a structure from the Materials Project or the Crystallography Open Database and relaxing it with the learned potential PET-OMat"}, "ground_state": {"method": "r²SCAN+rVV10", "program": "dft", "energy_above_hull_meV_per_atom": 0, "magnetic_order": "none"}, "run_times": {"this_property": ["HSE06 single point (9 atoms, 24 k-points): 9 s on 16 vCPUs (AMD EPYC).", "HSE06 DFPT permittivity and Born charges with their ground state (9 atoms, 24 k-points, further k-points of its own for the field's response): 7.4 min on 16 vCPUs (AMD EPYC).", "Together these used 2.0 vCPU-hours."]}}